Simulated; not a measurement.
{"film": "amorphous In–Ga–Zn oxide (In:Ga:Zn = 3:2:1)", "defect": "an oxygen vacancy", "method": "Plane-wave PAW DFT in VASP 6.6.1, with the potentials In_d, Ga_d_GW, Zn, O and H, at 450 eV, in a periodic amorphous cell of about 72 metal atoms, made self-consistent at the one k-point (¼, ¼, ¼). Each run begins with a rough one in PBEsol, which in a charged cell gives a BRMIX warning, as it starts from neutral atoms. Every run is a single point at a structure that r²SCAN relaxed in our DFT code, in a cell that a learned potential had quenched. A defect's structure is a minimum from a search about one site. It needn't be the lowest there, nor its charge the stable one. The cell has one defect for about 100 O, and a uniform background cancels any charge. Its O are matched to the perfect film's by the least movement, which also names any vacant site, and a distance from the defect is from the nearest of that site and its H. r²SCAN and LAK are meta-GGAs, and HSE06 is a screened hybrid. A hyperfine coupling, as ESR or ENDOR sees it, is between the cell's one unpaired electron and a nucleus, with the atoms at rest, scalar relativity and no spin–orbit coupling. It has an isotropic (Fermi contact) part and a dipolar one, and its principal values include both. The core's polarisation is included for O, and left out for the metals. The nuclear g-factors are 5.586 for ¹H, −0.758 for ¹⁷O, 1.231 for ¹¹⁵In, 1.344 for ⁶⁹Ga and 0.350 for ⁶⁷Zn, from PySCF's table. An atom's spin is that within its own sphere, so the atoms' spins add up to less than one, and H's small sphere holds only about 37% of a neutral H atom's. The spread is the share of the atoms over which the spin lies, by the participation ratio of their spins' sizes. The pattern's standard deviation is that in field of all the ESR lines together, resolved splittings included, from the couplings of all the cell's In, Ga and H, taken as those isotopes, over all directions, at a g of 2 and in a much greater field. It isn't one line's width, and where one nucleus gives most of it, ESR may see separate lines. In, Ga and Zn count as bonded to O within 2.65, 2.35 and 2.5 Å, and to H within 2.45, 2.2 and 2.25, and H to O within 1.3.", "film's_making": "The film is modelled by 8 cubic, periodic and stoichiometric cells of 174 atoms, with no surface and no hydrogen of their own. A learned potential cooled each from a melt, at 10 K/ps from 1,900 to 700 K, at no pressure. r²SCAN relaxed the cells to zero pressure, though a cube keeps a shear stress of about 1 GPa, and aged them: it put a vacancy (neutral, and +2) or a proton at each O, or a hydride beside each metal atom, relaxed, undid that and relaxed again, and kept any form that was over 0.04 eV lower with no O–O or metal–metal bond. A wider search can still find lower ones. A sputtered or ALD film isn't made so, and its structure may differ.", "known_errors": "Such a form is almost never the stable one, and many sites have none. Of about 2,100, 99% lay over the mean of the two neighbouring charges in HSE06, and a neutral H atom by 1.7 to 3.2 eV. In eight small radicals in r²SCAN, each element's largest principal values were on average within 3% of those of PySCF with all electrons. In another, whose spin lies in a p orbital of O, r²SCAN's isotropic part there was 50% too large, and HSE06's 4%. At a Zn with spin in its d shell, the core's term that is left out can exceed the isotropic coupling. In six defects' cells in r²SCAN, four k-points moved the largest isotropic coupling by at most 3%, though in three the gap closed, so a larger cell, which wasn't tried, might not hold the electron so. LAK's and HSE06's values are at r²SCAN's structure, and would differ at their own. No second code has repeated a film.", "lab_check": "Against the largest principal values at ten nuclei, of interstitial Zn in ZnSe, H in CaF₂, muonium in MgO and the radicals ZnH, GaO and InO, HSE06's median miss was 5%, with eight within 30%, which passes our bars of 15% and three quarters. r²SCAN's was 5%, and LAK's 6%. But the only Ga and In among them, in GaO and InO, were 46 and 68% too small in HSE06, 30 and 44% in r²SCAN, and 10 and 12% in LAK. We found no measured coupling of a vacancy, or in a film.", "series": "Hyperfine couplings: oxygen vacancies in amorphous In–Ga–Zn oxide (In:Ga:Zn = 3:2:1)", "cell": {"name": "cell 1, site 154", "atoms_with_no_defect": "In36 Ga24 Zn12 O102", "side_Å": 13.07, "film's_density_g/cm³": 6.15}, "charge": "+1", "metals_about_the_vacant_site_in_the_perfect_film": "In3Ga", "atoms_within_4_Å_of_the_defect_or_described_below,_by_their_numbers_in_this_cell,_xyz_in_Å": "the vacant site: 0.00 0.00 0.00; Ga 50: -0.57 1.42 -0.15; In 8: 1.85 -0.23 0.52; O 142: -1.10 0.57 -1.70; In 30: -0.91 -1.96 0.86; O 76: 1.16 -2.26 0.78; O 83: -2.44 -0.62 1.17; O 78: 2.55 1.10 -0.98; In 31: -0.47 -1.25 -2.63; O 166: -1.13 -2.50 -1.16; O 163: -1.78 2.20 1.05; O 130: 0.17 3.06 -0.39; O 101: 2.06 0.22 2.46; O 131: 1.59 -1.15 -2.65; Ga 55: 3.15 -0.34 -1.98; O 132: 3.52 -1.35 -0.36; In 2: -2.59 0.97 2.60; O 140: -0.21 -2.27 3.21; In 7: -2.87 1.53 -2.29", "about_this_form": ["A wider search in r²SCAN has since found a lower form at this site and charge."], "electrons": "one more than O²⁻, OH⁻, H⁻ and H₂ need", "spin's_spread": {"r²SCAN": 0.058, "LAK": 0.056, "HSE06": 0.051}, "atom_with_the_most_spin_in_its_sphere": {"r²SCAN": "Ga 50", "LAK": "Ga 50", "HSE06": "Ga 50"}, "nuclei,_which_are_any_H_and_the_atoms_with_the_most_spin_or_contact_density": [{"nucleus": "⁶⁹Ga of atom 50", "neighbours": "O at 1.82, 1.85 and 1.87 Å; nearest metal In at 3.01 Å", "from_the_defect_Å": 1.54, "in_the_perfect_film": "O at 1.82, 1.85, 1.87 and 1.88 Å; nearest metal In at 3.04 Å", "moved_from_there_Å": 0.44, "spin_in_s,_p_and_d": {"r²SCAN": "0.048 0.076 0.014", "LAK": "0.049 0.076 0.013", "HSE06": "0.050 0.079 0.015"}, "isotropic_coupling_MHz": {"r²SCAN": 899, "LAK": 917, "HSE06": 907}, "principal_values_MHz": {"r²SCAN": [843, 848, 1006], "LAK": [857, 861, 1034], "HSE06": [850, 854, 1017]}}, {"nucleus": "¹¹⁵In of atom 8", "neighbours": "O at 2.00, 2.12, 2.16 and 2.19 Å; nearest metal Ga at 2.83 Å", "from_the_defect_Å": 1.94, "in_the_perfect_film": "O at 2.00, 2.09, 2.15, 2.17 and 2.20 Å; nearest metal Ga at 2.82 Å", "moved_from_there_Å": 0.15, "spin_in_s,_p_and_d": {"r²SCAN": "0.027 0.043 0.016", "LAK": "0.026 0.047 0.015", "HSE06": "0.032 0.045 0.017"}, "isotropic_coupling_MHz": {"r²SCAN": 786, "LAK": 753, "HSE06": 850}, "principal_values_MHz": {"r²SCAN": [727, 731, 900], "LAK": [689, 694, 876], "HSE06": [786, 790, 975]}}, {"nucleus": "¹⁷O of atom 78", "neighbours_(and_how_many_O_each_metal_has)": "Ga at 1.86 Å (4 O), In at 2.12 Å (4 O), In at 2.44 Å (6 O), In at 2.49 Å (6 O)", "from_the_defect_Å": 2.95, "in_the_perfect_film": "Ga at 1.85 Å (4 O), In at 2.15 Å (5 O), In at 2.34 Å (6 O), In at 2.46 Å (6 O)", "moved_from_there_Å": 0.12, "spin_in_s,_p_and_d": {"r²SCAN": "0.004 0.081 0.000", "LAK": "0.005 0.081 0.000", "HSE06": "0.005 0.081 0.000"}, "isotropic_coupling_MHz": {"r²SCAN": -36.5, "LAK": -39.3, "HSE06": -35.0}, "principal_values_MHz": {"r²SCAN": [-20.8, -20.9, -67.6], "LAK": [-24.8, -25.0, -68.2], "HSE06": [-19.2, -19.2, -66.7]}}, {"nucleus": "¹⁷O of atom 142", "neighbours_(and_how_many_O_each_metal_has)": "Ga at 1.85 Å (3 O), In at 2.10 Å (5 O), In at 2.14 Å (5 O)", "from_the_defect_Å": 2.1, "in_the_perfect_film": "Ga at 1.85 Å (4 O), In at 2.06 Å (5 O), In at 2.12 Å (5 O)", "moved_from_there_Å": 0.63, "spin_in_s,_p_and_d": {"r²SCAN": "0.006 0.052 0.000", "LAK": "0.006 0.056 0.000", "HSE06": "0.006 0.050 0.000"}, "isotropic_coupling_MHz": {"r²SCAN": -51.2, "LAK": -53.3, "HSE06": -50.8}, "principal_values_MHz": {"r²SCAN": [-40.6, -41.0, -72.1], "LAK": [-42.8, -43.1, -74.1], "HSE06": [-40.3, -40.8, -71.3]}}, {"nucleus": "¹¹⁵In of atom 7", "neighbours": "O at 2.05, 2.05, 2.10, 2.10 and 2.50 Å; nearest metal Ga at 3.00 Å", "from_the_defect_Å": 3.97, "in_the_perfect_film": "O at 2.00, 2.06, 2.09, 2.12 and 2.58 Å; nearest metal In at 3.15 Å", "moved_from_there_Å": 0.81, "spin_in_s,_p_and_d": {"r²SCAN": "0.003 0.003 0.002", "LAK": "0.003 0.003 0.001", "HSE06": "0.003 0.003 0.001"}, "isotropic_coupling_MHz": {"r²SCAN": 95, "LAK": 84, "HSE06": 85}, "principal_values_MHz": {"r²SCAN": [90, 92, 102], "LAK": [79, 80, 92], "HSE06": [81, 82, 93]}}, {"nucleus": "¹¹⁵In of atom 30", "neighbours": "O at 2.06, 2.07, 2.10, 2.10 and 2.48 Å; nearest metal Ga at 3.02 Å", "from_the_defect_Å": 2.33, "in_the_perfect_film": "O at 2.11, 2.12, 2.14, 2.16, 2.20 and 2.39 Å; nearest metal Ga at 3.04 Å", "moved_from_there_Å": 0.15, "spin_in_s,_p_and_d": {"r²SCAN": "-0.001 -0.001 0.003", "LAK": "-0.002 -0.002 0.004", "HSE06": "-0.001 0.000 0.003"}, "isotropic_coupling_MHz": {"r²SCAN": -21.4, "LAK": -53.5, "HSE06": -15.4}, "principal_values_MHz": {"r²SCAN": [-14.7, -24.6, -25.0], "LAK": [-46.6, -56.6, -57.4], "HSE06": [-7.2, -19.3, -19.6]}}], "ESR_pattern's_standard_deviation_mT": {"whole": {"r²SCAN": 89.5, "LAK": 86.8, "HSE06": 95.5}, "without_the_nucleus_that_adds_most": {"r²SCAN": 37.9, "LAK": 38.5, "HSE06": 37.9}}, "run_times": ["r²SCAN single point with spin, and hyperfine couplings, in VASP (173 atoms): 2,832 s on 16 vCPUs (AMD EPYC).", "LAK single point with spin, and hyperfine couplings, in VASP (173 atoms): 2,251 s on 16 vCPUs (AMD EPYC).", "HSE06 single point with spin, and hyperfine couplings, in VASP (173 atoms): 3,981 s on 32 vCPUs (Intel Xeon)."]}